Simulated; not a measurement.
{"material": "amorphous Er₂Ti₂O₇ on GaN", "family": "amorphous insulators on GaN and silicon carbide", "design": {"channel": "GaN", "host": "Ti", "guest": "Er", "share": 0.5, "nitrogen": 0}, "what": "one periodic stack of amorphous Er₂Ti₂O₇ and GaN(0001), with two interfaces", "formula": "Er20Ga120Ti20H18N120O79", "method": "Quenched from the melt with the learned potential PET-MAD, and partly relaxed in r²SCAN (our DFT code) with the channel's inner planes held. The barriers use this stack's line-up, HSE06 edges for the channel, and dielectric-dependent PBE0 edges for the vibrating glass. The channel is two mirrored halves, whose backs are capped with hydrogen and face each other across a gap.", "check_against_measurements": {"summary": "Barriers for holes were compared with 18 photoemission values from three groups, mostly of simple oxides on GaN. A change of insulator within one group's values was 0.63 eV off, against 1.03 eV for predicting no change, but among the metal oxides alone it was hardly better than predicting no change. Barriers for electrons failed the same check (1.6 eV off, no better than no change), and oxynitrides, the interface's own dipole and the other properties are unchecked.", "properties": {"barrier for holes": {"bar": "missed, with an error in a change of 0.63 eV, where 0.5 was allowed and predicting no change gives 1.03", "least_change_taken_as_resolved": "0.65 eV"}}, "failed": {"barrier for electrons": "an error in a change of 1.63 eV, against a bar of 0.50 and 1.60 for predicting no change"}}, "known_limit": "Against 12 measured cases on GaN and SiC, ten of this method's conduction edges were within about 0.8 eV, as often high as low. MgO's was about 3 eV too low, and that of an oxide of Al and Ti 1.5 eV too high. So a change in the barrier for electrons between insulators was no better than predicting none. Where our DFT code holds a lanthanide's 4f shell in the core, it uses pslibrary's PAW files with an added f projector. That projector was set by agreement with VASP, so a repeat in VASP isn't wholly independent.", "caveats": ["The learned potential treated Er as Y. DFT has Er with its 4f shell in the core, so the edges leave out any 4f levels.", "By our own rule, a cell is partly crystallised if its cations' strongest Bragg peak is over half a perfect crystal's. Glassy ones have 0.15 to 0.4 of it, and some lie between.", "The hybrid's gaps of these glasses can miss those of real films by about 2 eV either way. Silica's is 9.9 eV against a measured 8.9 (Afanas'ev and Stesmans, 2000), and MgO's barriers on GaN are 2.3 eV for holes and 0.1 for electrons, against a measured 1.2 and 2.8 (Supardan and colleagues, 2019)."], "against_photoemission": "This very pair wasn't compared. In the check's TiO₂ on GaN, the insulator's conduction edge over the channel's valence edge is 0.53 eV above one group's measured value, and the barrier for holes is 0.34 eV above one group's measured value. This design may miss by another amount.", "quench_ps": 13.8, "partly_crystallised": false, "strongest_bragg_peak_of_the_cations": 0.187, "barriers_ev": {"electrons": 0.832, "holes": 1.378}, "r2scan_gap_at_one_k_point_ev": 2.333, "largest_force_left_ev_angstrom": 0.074, "structure_from_learned_potential": {"lattice_angstrom": [[9.567, 5.524, 0.0], [-9.567, 5.524, 0.0], [0.0, 0.0, 46.417]], "sites_fractional": [["Ga", 0.0054, 0.5005, 0.6034], ["Ga", 0.1695, 0.8367, 0.6017], ["Ga", 0.0036, 0.006, 0.6068], ["Ga", 0.1748, 0.3348, 0.6013], ["Ga", 0.3358, 0.6712, 0.6042], ["Ga", 0.3453, 0.1703, 0.6053], ["Ga", 0.5057, 0.5039, 0.606], ["Ga", 0.6713, 0.8357, 0.6066], ["Ga", 0.5003, 0.9988, 0.6035], ["Ga", 0.6738, 0.3422, 0.6047], ["Ga", 0.8432, 0.6755, 0.6061], ["Ga", 0.8333, 0.1653, 0.6017], ["N", 0.1689, 0.6678, 0.5902], ["N", 0.3375, 0.0026, 0.5896], ["N", 0.174, 0.1663, 0.5911], ["N", 0.3388, 0.506, 0.5907], ["N", 0.5048, 0.8349, 0.5907], ["N", 0.5071, 0.3401, 0.5905], ["N", 0.6731, 0.6699, 0.5921], ["N", 0.8361, 0.9996, 0.5906], ["N", 0.6667, 0.1689, 0.5911], ["N", 0.8416, 0.5071, 0.5909], ["N", 0.0047, 0.8413, 0.5906], ["N", 0.0039, 0.3334, 0.5898], ["Ga", 0.1671, 0.6665, 0.5481], ["Ga", 0.3341, 0.0011, 0.548], ["Ga", 0.1672, 0.165, 0.5489], ["Ga", 0.335, 0.5014, 0.5485], ["Ga", 0.5013, 0.8335, 0.5487], ["Ga", 0.5008, 0.3345, 0.5488], ["Ga", 0.6676, 0.667, 0.5496], ["Ga", 0.8337, 0.9987, 0.5487], ["Ga", 0.6661, 0.1672, 0.5485], ["Ga", 0.8342, 0.5014, 0.5488], ["Ga", 0.9997, 0.8344, 0.5487], ["Ga", 0.0005, 0.3335, 0.5478], ["N", 0.0, 0.5, 0.5347], ["N", 0.1667, 0.8333, 0.5347], ["N", 0.0, 0.0, 0.5347], ["N", 0.1667, 0.3333, 0.5347], ["N", 0.3333, 0.6667, 0.5347], ["N", 0.3333, 0.1667, 0.5347], ["N", 0.5, 0.5, 0.5347], ["N", 0.6667, 0.8333, 0.5347], ["N", 0.5, 0.0, 0.5347], ["N", 0.6667, 0.3333, 0.5347], ["N", 0.8333, 0.6667, 0.5347], ["N", 0.8333, 0.1667, 0.5347], ["Ga", 0.0, 0.5, 0.4926], ["Ga", 0.1667, 0.8333, 0.4926], ["Ga", 0.0, 0.0, 0.4926], ["Ga", 0.1667, 0.3333, 0.4926], ["Ga", 0.3333, 0.6667, 0.4926], ["Ga", 0.3333, 0.1667, 0.4926], ["Ga", 0.5, 0.5, 0.4926], ["Ga", 0.6667, 0.8333, 0.4926], ["Ga", 0.5, 0.0, 0.4926], ["Ga", 0.6667, 0.3333, 0.4926], ["Ga", 0.8333, 0.6667, 0.4926], ["Ga", 0.8333, 0.1667, 0.4926], ["N", 0.1667, 0.6667, 0.4788], ["N", 0.3333, 1.0, 0.4788], ["N", 0.1667, 0.1667, 0.4788], ["N", 0.3333, 0.5, 0.4788], ["N", 0.5, 0.8333, 0.4788], ["N", 0.5, 0.3333, 0.4788], ["N", 0.6667, 0.6667, 0.4788], ["N", 0.8333, 1.0, 0.4788], ["N", 0.6667, 0.1667, 0.4788], ["N", 0.8333, 0.5, 0.4788], ["N", 0.0, 0.8333, 0.4788], ["N", 1.0, 0.3333, 0.4788], ["Ga", 0.1667, 0.6667, 0.4366], ["Ga", 0.3333, 1.0, 0.4366], ["Ga", 0.1667, 0.1667, 0.4366], ["Ga", 0.3333, 0.5, 0.4366], ["Ga", 0.5, 0.8333, 0.4366], ["Ga", 0.5, 0.3333, 0.4366], ["Ga", 0.6667, 0.6667, 0.4366], ["Ga", 0.8333, 1.0, 0.4366], ["Ga", 0.6667, 0.1667, 0.4366], ["Ga", 0.8333, 0.5, 0.4366], ["Ga", 0.0, 0.8333, 0.4366], ["Ga", 1.0, 0.3333, 0.4366], ["N", 0.0, 0.5, 0.4228], ["N", 0.1667, 0.8333, 0.4228], ["N", 0.0, 0.0, 0.4228], ["N", 0.1667, 0.3333, 0.4228], ["N", 0.3333, 0.6667, 0.4228], ["N", 0.3333, 0.1667, 0.4228], ["N", 0.5, 0.5, 0.4228], ["N", 0.6667, 0.8333, 0.4228], ["N", 0.5, 0.0, 0.4228], ["N", 0.6667, 0.3333, 0.4228], ["N", 0.8333, 0.6667, 0.4228], ["N", 0.8333, 0.1667, 0.4228], ["Ga", 0.0, 0.5, 0.3807], ["Ga", 0.1667, 0.8333, 0.3807], ["Ga", 0.0, 0.0, 0.3807], ["Ga", 0.1667, 0.3333, 0.3807], ["Ga", 0.3333, 0.6667, 0.3807], ["Ga", 0.3333, 0.1667, 0.3807], ["Ga", 0.5, 0.5, 0.3807], ["Ga", 0.6667, 0.8333, 0.3807], ["Ga", 0.5, 0.0, 0.3807], ["Ga", 0.6667, 0.3333, 0.3807], ["Ga", 0.8333, 0.6667, 0.3807], ["Ga", 0.8333, 0.1667, 0.3807], ["N", 0.1667, 0.6667, 0.3669], ["N", 0.3333, 1.0, 0.3669], ["N", 0.1667, 0.1667, 0.3669], ["N", 0.3333, 0.5, 0.3669], ["N", 0.5, 0.8333, 0.3669], ["N", 0.5, 0.3333, 0.3669], ["N", 0.6667, 0.6667, 0.3669], ["N", 0.8333, 1.0, 0.3669], ["N", 0.6667, 0.1667, 0.3669], ["N", 0.8333, 0.5, 0.3669], ["N", 0.0, 0.8333, 0.3669], ["N", 1.0, 0.3333, 0.3669], ["H", 0.3333, 1.0, 0.3449], ["H", 0.1667, 0.1667, 0.3449], ["H", 0.3333, 0.5, 0.3449], ["H", 0.5, 0.8333, 0.3449], ["H", 0.6667, 0.6667, 0.3449], ["H", 0.6667, 0.1667, 0.3449], ["H", 0.8333, 0.5, 0.3449], ["H", 0.0, 0.8333, 0.3449], ["H", 1.0, 0.3333, 0.3449], ["Ga", 0.9997, 0.4991, 0.9968], ["Ga", 0.156, 0.8247, 0.0003], ["Ga", 0.9961, 0.9971, 0.0015], ["Ga", 0.1607, 0.3306, 0.9985], ["Ga", 0.3295, 0.6627, 0.0003], ["Ga", 0.3321, 0.1657, 0.0012], ["Ga", 0.4954, 0.4994, 0.9995], ["Ga", 0.6642, 0.8307, 0.0017], ["Ga", 0.4964, 0.9992, 0.0014], ["Ga", 0.6687, 0.338, 0.9987], ["Ga", 0.8301, 0.6663, 0.002], ["Ga", 0.8286, 0.1619, 0.998], ["N", 0.1628, 0.6612, 0.0136], ["N", 0.3267, 0.9949, 0.0143], ["N", 0.1631, 0.166, 0.0133], ["N", 0.3269, 0.4936, 0.0138], ["N", 0.4967, 0.8303, 0.014], ["N", 0.5003, 0.3348, 0.0137], ["N", 0.6609, 0.6627, 0.0146], ["N", 0.83, 0.9993, 0.0146], ["N", 0.6663, 0.1688, 0.0128], ["N", 0.8369, 0.5019, 0.0134], ["N", 0.9954, 0.8326, 0.0153], ["N", 0.9943, 0.3308, 0.0122], ["Ga", 0.1656, 0.6653, 0.0555], ["Ga", 0.3322, 0.999, 0.056], ["Ga", 0.1664, 0.1672, 0.0557], ["Ga", 0.3324, 0.4987, 0.0556], ["Ga", 0.4993, 0.8326, 0.056], ["Ga", 0.5008, 0.3341, 0.0556], ["Ga", 0.6656, 0.6658, 0.0563], ["Ga", 0.8331, 0.0006, 0.0561], ["Ga", 0.6675, 0.1677, 0.0552], ["Ga", 0.8346, 0.4999, 0.0554], ["Ga", 0.9999, 0.8335, 0.0566], ["Ga", 0.9992, 0.3334, 0.0548], ["N", 0.0, 0.5, 0.0697], ["N", 0.1667, 0.8333, 0.0697], ["N", 0.0, 0.0, 0.0697], ["N", 0.1667, 0.3333, 0.0697], ["N", 0.3333, 0.6667, 0.0697], ["N", 0.3333, 0.1667, 0.0697], ["N", 0.5, 0.5, 0.0697], ["N", 0.6667, 0.8333, 0.0697], ["N", 0.5, 0.0, 0.0697], ["N", 0.6667, 0.3333, 0.0697], ["N", 0.8333, 0.6667, 0.0697], ["N", 0.8333, 0.1667, 0.0697], ["Ga", 0.0, 0.5, 0.1119], ["Ga", 0.1667, 0.8333, 0.1119], ["Ga", 0.0, 0.0, 0.1119], ["Ga", 0.1667, 0.3333, 0.1119], ["Ga", 0.3333, 0.6667, 0.1119], ["Ga", 0.3333, 0.1667, 0.1119], ["Ga", 0.5, 0.5, 0.1119], ["Ga", 0.6667, 0.8333, 0.1119], ["Ga", 0.5, 0.0, 0.1119], ["Ga", 0.6667, 0.3333, 0.1119], ["Ga", 0.8333, 0.6667, 0.1119], ["Ga", 0.8333, 0.1667, 0.1119], ["N", 0.1667, 0.6667, 0.1257], ["N", 0.3333, 1.0, 0.1257], ["N", 0.1667, 0.1667, 0.1257], ["N", 0.3333, 0.5, 0.1257], ["N", 0.5, 0.8333, 0.1257], ["N", 0.5, 0.3333, 0.1257], ["N", 0.6667, 0.6667, 0.1257], ["N", 0.8333, 1.0, 0.1257], ["N", 0.6667, 0.1667, 0.1257], ["N", 0.8333, 0.5, 0.1257], ["N", 0.0, 0.8333, 0.1257], ["N", 1.0, 0.3333, 0.1257], ["Ga", 0.1667, 0.6667, 0.1679], ["Ga", 0.3333, 1.0, 0.1679], ["Ga", 0.1667, 0.1667, 0.1679], ["Ga", 0.3333, 0.5, 0.1679], ["Ga", 0.5, 0.8333, 0.1679], ["Ga", 0.5, 0.3333, 0.1679], ["Ga", 0.6667, 0.6667, 0.1679], ["Ga", 0.8333, 1.0, 0.1679], ["Ga", 0.6667, 0.1667, 0.1679], ["Ga", 0.8333, 0.5, 0.1679], ["Ga", 0.0, 0.8333, 0.1679], ["Ga", 1.0, 0.3333, 0.1679], ["N", 0.0, 0.5, 0.1816], ["N", 0.1667, 0.8333, 0.1816], ["N", 0.0, 0.0, 0.1816], ["N", 0.1667, 0.3333, 0.1816], ["N", 0.3333, 0.6667, 0.1816], ["N", 0.3333, 0.1667, 0.1816], ["N", 0.5, 0.5, 0.1816], ["N", 0.6667, 0.8333, 0.1816], ["N", 0.5, 0.0, 0.1816], ["N", 0.6667, 0.3333, 0.1816], ["N", 0.8333, 0.6667, 0.1816], ["N", 0.8333, 0.1667, 0.1816], ["Ga", 0.0, 0.5, 0.2238], ["Ga", 0.1667, 0.8333, 0.2238], ["Ga", 0.0, 0.0, 0.2238], ["Ga", 0.1667, 0.3333, 0.2238], ["Ga", 0.3333, 0.6667, 0.2238], ["Ga", 0.3333, 0.1667, 0.2238], ["Ga", 0.5, 0.5, 0.2238], ["Ga", 0.6667, 0.8333, 0.2238], ["Ga", 0.5, 0.0, 0.2238], ["Ga", 0.6667, 0.3333, 0.2238], ["Ga", 0.8333, 0.6667, 0.2238], ["Ga", 0.8333, 0.1667, 0.2238], ["N", 0.1667, 0.6667, 0.2376], ["N", 0.3333, 1.0, 0.2376], ["N", 0.1667, 0.1667, 0.2376], ["N", 0.3333, 0.5, 0.2376], ["N", 0.5, 0.8333, 0.2376], ["N", 0.5, 0.3333, 0.2376], ["N", 0.6667, 0.6667, 0.2376], ["N", 0.8333, 1.0, 0.2376], ["N", 0.6667, 0.1667, 0.2376], ["N", 0.8333, 0.5, 0.2376], ["N", 0.0, 0.8333, 0.2376], ["N", 1.0, 0.3333, 0.2376], ["H", 0.3333, 1.0, 0.2596], ["H", 0.1667, 0.1667, 0.2596], ["H", 0.3333, 0.5, 0.2596], ["H", 0.5, 0.8333, 0.2596], ["H", 0.6667, 0.6667, 0.2596], ["H", 0.6667, 0.1667, 0.2596], ["H", 0.8333, 0.5, 0.2596], ["H", 0.0, 0.8333, 0.2596], ["H", 1.0, 0.3333, 0.2596], ["O", 0.6094, 0.7979, 0.8654], ["Er", 0.5729, 0.1859, 0.6706], ["O", 0.5848, 0.5545, 0.733], ["Er", 0.386, 0.7435, 0.8784], ["O", 0.0853, 0.7036, 0.695], ["O", 0.3231, 0.5577, 0.7764], ["O", 0.6786, 0.8311, 0.9617], ["O", 0.369, 0.7782, 0.7], ["O", 0.1677, 0.3213, 0.6417], ["O", 0.6606, 0.4296, 0.9014], ["O", 0.336, 0.7018, 0.6443], ["O", 0.3518, 0.3844, 0.908], ["O", 0.2201, 0.191, 0.7135], ["O", 0.4022, 0.908, 0.9078], ["Ti", 0.4812, 0.073, 0.8833], ["O", 0.3436, 0.1648, 0.9622], ["O", 0.7122, 0.4225, 0.7564], ["Ti", 0.1966, 0.6839, 0.7209], ["O", 0.6663, 0.8386, 0.6461], ["Er", 0.5825, 0.9479, 0.7305], ["O", 0.8344, 0.7396, 0.9078], ["O", 0.4985, 0.458, 0.8256], ["O", 0.98, 0.262, 0.9077], ["O", 0.9509, 0.4761, 0.8986], ["O", 0.1508, 0.6073, 0.8085], ["Ti", 0.7867, 0.8312, 0.8794], ["Er", 0.6111, 0.5361, 0.7783], ["O", 0.7047, 0.3609, 0.6437], ["O", 0.8188, 0.7827, 0.7595], ["Ti", 0.3234, 0.1056, 0.72], ["O", 0.295, 0.9905, 0.6902], ["O", 0.454, 0.0613, 0.7437], ["Er", 0.2879, 0.411, 0.7382], ["O", 0.1213, 0.3089, 0.9578], ["O", 0.6883, 0.1161, 0.8313], ["O", 0.9955, 0.0076, 0.6468], ["Ti", 0.0099, 0.3112, 0.6562], ["O", 0.1951, 0.9946, 0.7498], ["O", 0.5044, 0.7206, 0.9158], ["Er", 0.3001, 0.9696, 0.9421], ["O", 0.426, 0.9433, 0.8533], ["O", 0.888, 0.6968, 0.6449], ["O", 0.647, 0.058, 0.6928], ["O", 0.728, 0.6669, 0.8527], ["O", 0.8058, 0.9506, 0.9114], ["O", 0.8474, 0.1689, 0.6417], ["Ti", 0.378, 0.268, 0.8057], ["Er", 0.0005, 0.0414, 0.7495], ["Er", 0.845, 0.2525, 0.8675], ["O", 0.6421, 0.8028, 0.7076], ["O", 0.1837, 0.8388, 0.6418], ["Er", 0.8068, 0.9995, 0.6766], ["O", 0.8064, 0.064, 0.7405], ["O", 0.0042, 0.0094, 0.7981], ["O", 0.8995, 0.3527, 0.78], ["O", 0.3185, 0.6284, 0.9615], ["O", 0.234, 0.5545, 0.9066], ["O", 0.8246, 0.6879, 0.9626], ["Er", 0.0454, 0.8755, 0.6722], ["O", 0.4092, 0.3345, 0.77], ["Ti", 0.6626, 0.4302, 0.721], ["O", 0.1247, 0.504, 0.7272], ["Ti", 0.3825, 0.5645, 0.9337], ["Ti", 0.7859, 0.3994, 0.7998], ["O", 0.5084, 0.2017, 0.8543], ["Ti", 0.325, 0.9637, 0.7709], ["O", 0.9185, 0.9402, 0.8521], ["O", 0.8034, 0.5761, 0.8031], ["O", 0.4793, 0.5016, 0.9593], ["O", 0.4842, 0.505, 0.6451], ["O", 0.992, 0.4902, 0.956], ["O", 0.6564, 0.1243, 0.8957], ["Ti", 0.7573, 0.7386, 0.7229], ["Er", 0.0984, 0.3853, 0.7981], ["O", 0.641, 0.7317, 0.8033], ["Ti", 0.5545, 0.6549, 0.8358], ["Er", 0.6189, 0.9595, 0.9318], ["Ti", 0.5231, 0.0809, 0.8231], ["O", 0.0788, 0.2687, 0.7567], ["O", 0.8284, 0.4022, 0.8391], ["Er", 0.9064, 0.2929, 0.7335], ["O", 0.98, 0.2444, 0.6916], ["O", 0.2537, 0.7719, 0.7578], ["Er", 0.4996, 0.3382, 0.9358], ["O", 0.6845, 0.38, 0.9602], ["O", 0.2077, 0.154, 0.8566], ["Ti", 0.252, 0.2052, 0.8941], ["O", 0.3735, 0.1377, 0.9053], ["O", 0.1023, 0.1051, 0.9144], ["O", 0.1294, 0.8065, 0.9618], ["O", 0.3876, 0.6583, 0.8334], ["Ti", 0.0582, 0.4468, 0.9224], ["O", 0.792, 0.6095, 0.7034], ["O", 0.4751, 0.9838, 0.6442], ["Ti", 0.3252, 0.8466, 0.6631], ["Er", 0.331, 0.3162, 0.6695], ["Ti", 0.3197, 0.6979, 0.7964], ["Er", 0.4852, 0.6704, 0.6724], ["Ti", 0.0616, 0.1172, 0.8323], ["O", 0.4902, 0.9928, 0.9622], ["Er", 0.8624, 0.7956, 0.8115], ["O", 0.5965, 0.2843, 0.8043], ["O", 0.4898, 0.2788, 0.7043], ["O", 0.3878, 0.1878, 0.6438], ["Ti", 0.9908, 0.1567, 0.9384], ["O", 0.3477, 0.4844, 0.696], ["O", 0.4397, 0.9121, 0.7951], ["Er", 0.8396, 0.5442, 0.9303], ["O", 0.3388, 0.0808, 0.8023], ["O", 0.0159, 0.4748, 0.6442], ["O", 0.9962, 0.2366, 0.8372], ["O", 0.9178, 0.9056, 0.7064], ["Er", 0.8797, 0.5284, 0.6697], ["O", 0.2126, 0.2643, 0.8087], ["O", 0.7674, 0.3571, 0.7027], ["Er", 0.6588, 0.4358, 0.8557], ["O", 0.8264, 0.1308, 0.958], ["O", 0.9732, 0.9879, 0.961], ["Ti", 0.827, 0.8341, 0.9428]]}, "structure_after_r2scan": {"lattice_angstrom": [[9.567, 5.524, 0.0], [-9.567, 5.524, 0.0], [0.0, 0.0, 46.417]], "sites_fractional": [["Ga", 0.0053, 0.5006, 0.6038], ["Ga", 0.1692, 0.8375, 0.602], ["Ga", 0.0028, 0.005, 0.607], ["Ga", 0.1743, 0.3347, 0.6022], ["Ga", 0.3358, 0.672, 0.6044], ["Ga", 0.3453, 0.1717, 0.6061], ["Ga", 0.5053, 0.5052, 0.6065], ["Ga", 0.6709, 0.8363, 0.6068], ["Ga", 0.4998, 0.9997, 0.6038], ["Ga", 0.6736, 0.3424, 0.6049], ["Ga", 0.843, 0.6751, 0.6063], ["Ga", 0.834, 0.1655, 0.602], ["N", 0.1688, 0.6684, 0.5904], ["N", 0.3374, 0.0038, 0.5899], ["N", 0.1737, 0.1669, 0.5915], ["N", 0.338, 0.5061, 0.591], ["N", 0.5045, 0.8359, 0.5909], ["N", 0.5072, 0.3413, 0.5908], ["N", 0.673, 0.6705, 0.5923], ["N", 0.8359, 0.9998, 0.5907], ["N", 0.6671, 0.1693, 0.5914], ["N", 0.8417, 0.5069, 0.591], ["N", 0.0042, 0.8409, 0.5906], ["N", 0.0044, 0.3338, 0.5901], ["Ga", 0.167, 0.6666, 0.5483], ["Ga", 0.3341, 0.0014, 0.5483], ["Ga", 0.1674, 0.1652, 0.5491], ["Ga", 0.3348, 0.5014, 0.5487], ["Ga", 0.5013, 0.8338, 0.5488], ["Ga", 0.5008, 0.3347, 0.5491], ["Ga", 0.6676, 0.6671, 0.5497], ["Ga", 0.8336, 0.9987, 0.5488], ["Ga", 0.6661, 0.1672, 0.5487], ["Ga", 0.8343, 0.5015, 0.5489], ["Ga", 0.9997, 0.8344, 0.5488], ["Ga", 0.0007, 0.3337, 0.548], ["N", 0.0, 0.5, 0.5347], ["N", 0.1667, 0.8333, 0.5347], ["N", 0.0, 0.0, 0.5347], ["N", 0.1667, 0.3333, 0.5347], ["N", 0.3333, 0.6667, 0.5347], ["N", 0.3333, 0.1667, 0.5347], ["N", 0.5, 0.5, 0.5347], ["N", 0.6667, 0.8333, 0.5347], ["N", 0.5, 0.0, 0.5347], ["N", 0.6667, 0.3333, 0.5347], ["N", 0.8333, 0.6667, 0.5347], ["N", 0.8333, 0.1667, 0.5347], ["Ga", 0.0, 0.5, 0.4926], ["Ga", 0.1667, 0.8333, 0.4926], ["Ga", 0.0, 0.0, 0.4926], ["Ga", 0.1667, 0.3333, 0.4926], ["Ga", 0.3333, 0.6667, 0.4926], ["Ga", 0.3333, 0.1667, 0.4926], ["Ga", 0.5, 0.5, 0.4926], ["Ga", 0.6667, 0.8333, 0.4926], ["Ga", 0.5, 0.0, 0.4926], ["Ga", 0.6667, 0.3333, 0.4926], ["Ga", 0.8333, 0.6667, 0.4926], ["Ga", 0.8333, 0.1667, 0.4926], ["N", 0.1667, 0.6667, 0.4788], ["N", 0.3333, 1.0, 0.4788], ["N", 0.1667, 0.1667, 0.4788], ["N", 0.3333, 0.5, 0.4788], ["N", 0.5, 0.8333, 0.4788], ["N", 0.5, 0.3333, 0.4788], ["N", 0.6667, 0.6667, 0.4788], ["N", 0.8333, 1.0, 0.4788], ["N", 0.6667, 0.1667, 0.4788], ["N", 0.8333, 0.5, 0.4788], ["N", 0.0, 0.8333, 0.4788], ["N", 1.0, 0.3333, 0.4788], ["Ga", 0.1667, 0.6667, 0.4366], ["Ga", 0.3333, 1.0, 0.4366], ["Ga", 0.1667, 0.1667, 0.4366], ["Ga", 0.3333, 0.5, 0.4366], ["Ga", 0.5, 0.8333, 0.4366], ["Ga", 0.5, 0.3333, 0.4366], ["Ga", 0.6667, 0.6667, 0.4366], ["Ga", 0.8333, 1.0, 0.4366], ["Ga", 0.6667, 0.1667, 0.4366], ["Ga", 0.8333, 0.5, 0.4366], ["Ga", 0.0, 0.8333, 0.4366], ["Ga", 1.0, 0.3333, 0.4366], ["N", 0.0, 0.5, 0.4228], ["N", 0.1667, 0.8333, 0.4228], ["N", 0.0, 0.0, 0.4228], ["N", 0.1667, 0.3333, 0.4228], ["N", 0.3333, 0.6667, 0.4228], ["N", 0.3333, 0.1667, 0.4228], ["N", 0.5, 0.5, 0.4228], ["N", 0.6667, 0.8333, 0.4228], ["N", 0.5, 0.0, 0.4228], ["N", 0.6667, 0.3333, 0.4228], ["N", 0.8333, 0.6667, 0.4228], ["N", 0.8333, 0.1667, 0.4228], ["Ga", 0.0, 0.5, 0.3807], ["Ga", 0.1667, 0.8333, 0.3807], ["Ga", 0.0, 0.0, 0.3807], ["Ga", 0.1667, 0.3333, 0.3807], ["Ga", 0.3333, 0.6667, 0.3807], ["Ga", 0.3333, 0.1667, 0.3807], ["Ga", 0.5, 0.5, 0.3807], ["Ga", 0.6667, 0.8333, 0.3807], ["Ga", 0.5, 0.0, 0.3807], ["Ga", 0.6667, 0.3333, 0.3807], ["Ga", 0.8333, 0.6667, 0.3807], ["Ga", 0.8333, 0.1667, 0.3807], ["N", 0.1667, 0.6667, 0.3669], ["N", 0.3333, 1.0, 0.3669], ["N", 0.1667, 0.1667, 0.3669], ["N", 0.3333, 0.5, 0.3669], ["N", 0.5, 0.8333, 0.3669], ["N", 0.5, 0.3333, 0.3669], ["N", 0.6667, 0.6667, 0.3669], ["N", 0.8333, 1.0, 0.3669], ["N", 0.6667, 0.1667, 0.3669], ["N", 0.8333, 0.5, 0.3669], ["N", 0.0, 0.8333, 0.3669], ["N", 1.0, 0.3333, 0.3669], ["H", 0.3333, 1.0, 0.3449], ["H", 0.1667, 0.1667, 0.3449], ["H", 0.3333, 0.5, 0.3449], ["H", 0.5, 0.8333, 0.3449], ["H", 0.6667, 0.6667, 0.3449], ["H", 0.6667, 0.1667, 0.3449], ["H", 0.8333, 0.5, 0.3449], ["H", 0.0, 0.8333, 0.3449], ["H", 1.0, 0.3333, 0.3449], ["Ga", 0.9974, 0.4978, 0.9965], ["Ga", 0.1563, 0.8246, 0.0001], ["Ga", 0.9945, 0.9953, 0.001], ["Ga", 0.1588, 0.3289, 0.9986], ["Ga", 0.3272, 0.6607, 0.0004], ["Ga", 0.3313, 0.1639, 0.0011], ["Ga", 0.4933, 0.4978, 0.9994], ["Ga", 0.6634, 0.8295, 0.0014], ["Ga", 0.4965, 0.9975, 0.0014], ["Ga", 0.6663, 0.3366, 0.9983], ["Ga", 0.8293, 0.6651, 0.0014], ["Ga", 0.8269, 0.1603, 0.9977], ["N", 0.1607, 0.6597, 0.0135], ["N", 0.3273, 0.9941, 0.0143], ["N", 0.1619, 0.1643, 0.013], ["N", 0.3255, 0.4922, 0.0138], ["N", 0.4957, 0.8281, 0.0138], ["N", 0.4988, 0.3339, 0.0136], ["N", 0.6602, 0.6615, 0.0141], ["N", 0.829, 0.9981, 0.0143], ["N", 0.6655, 0.1681, 0.0126], ["N", 0.8348, 0.5003, 0.013], ["N", 0.9944, 0.8314, 0.0148], ["N", 0.9929, 0.3297, 0.0119], ["Ga", 0.1653, 0.6652, 0.0555], ["Ga", 0.3323, 0.9989, 0.056], ["Ga", 0.1661, 0.167, 0.0556], ["Ga", 0.3323, 0.4985, 0.0557], ["Ga", 0.4992, 0.8324, 0.056], ["Ga", 0.5006, 0.334, 0.0555], ["Ga", 0.6656, 0.6656, 0.0561], ["Ga", 0.8329, 0.0005, 0.056], ["Ga", 0.6674, 0.1677, 0.0552], ["Ga", 0.8343, 0.4998, 0.0553], ["Ga", 0.9996, 0.8334, 0.0563], ["Ga", 0.9989, 0.3333, 0.0547], ["N", 0.0, 0.5, 0.0697], ["N", 0.1667, 0.8333, 0.0697], ["N", 0.0, 0.0, 0.0697], ["N", 0.1667, 0.3333, 0.0697], ["N", 0.3333, 0.6667, 0.0697], ["N", 0.3333, 0.1667, 0.0697], ["N", 0.5, 0.5, 0.0697], ["N", 0.6667, 0.8333, 0.0697], ["N", 0.5, 0.0, 0.0697], ["N", 0.6667, 0.3333, 0.0697], ["N", 0.8333, 0.6667, 0.0697], ["N", 0.8333, 0.1667, 0.0697], ["Ga", 0.0, 0.5, 0.1119], ["Ga", 0.1667, 0.8333, 0.1119], ["Ga", 0.0, 0.0, 0.1119], ["Ga", 0.1667, 0.3333, 0.1119], ["Ga", 0.3333, 0.6667, 0.1119], ["Ga", 0.3333, 0.1667, 0.1119], ["Ga", 0.5, 0.5, 0.1119], ["Ga", 0.6667, 0.8333, 0.1119], ["Ga", 0.5, 0.0, 0.1119], ["Ga", 0.6667, 0.3333, 0.1119], ["Ga", 0.8333, 0.6667, 0.1119], ["Ga", 0.8333, 0.1667, 0.1119], ["N", 0.1667, 0.6667, 0.1257], ["N", 0.3333, 1.0, 0.1257], ["N", 0.1667, 0.1667, 0.1257], ["N", 0.3333, 0.5, 0.1257], ["N", 0.5, 0.8333, 0.1257], ["N", 0.5, 0.3333, 0.1257], ["N", 0.6667, 0.6667, 0.1257], ["N", 0.8333, 1.0, 0.1257], ["N", 0.6667, 0.1667, 0.1257], ["N", 0.8333, 0.5, 0.1257], ["N", 0.0, 0.8333, 0.1257], ["N", 1.0, 0.3333, 0.1257], ["Ga", 0.1667, 0.6667, 0.1679], ["Ga", 0.3333, 1.0, 0.1679], ["Ga", 0.1667, 0.1667, 0.1679], ["Ga", 0.3333, 0.5, 0.1679], ["Ga", 0.5, 0.8333, 0.1679], ["Ga", 0.5, 0.3333, 0.1679], ["Ga", 0.6667, 0.6667, 0.1679], ["Ga", 0.8333, 1.0, 0.1679], ["Ga", 0.6667, 0.1667, 0.1679], ["Ga", 0.8333, 0.5, 0.1679], ["Ga", 0.0, 0.8333, 0.1679], ["Ga", 1.0, 0.3333, 0.1679], ["N", 0.0, 0.5, 0.1816], ["N", 0.1667, 0.8333, 0.1816], ["N", 0.0, 0.0, 0.1816], ["N", 0.1667, 0.3333, 0.1816], ["N", 0.3333, 0.6667, 0.1816], ["N", 0.3333, 0.1667, 0.1816], ["N", 0.5, 0.5, 0.1816], ["N", 0.6667, 0.8333, 0.1816], ["N", 0.5, 0.0, 0.1816], ["N", 0.6667, 0.3333, 0.1816], ["N", 0.8333, 0.6667, 0.1816], ["N", 0.8333, 0.1667, 0.1816], ["Ga", 0.0, 0.5, 0.2238], ["Ga", 0.1667, 0.8333, 0.2238], ["Ga", 0.0, 0.0, 0.2238], ["Ga", 0.1667, 0.3333, 0.2238], ["Ga", 0.3333, 0.6667, 0.2238], ["Ga", 0.3333, 0.1667, 0.2238], ["Ga", 0.5, 0.5, 0.2238], ["Ga", 0.6667, 0.8333, 0.2238], ["Ga", 0.5, 0.0, 0.2238], ["Ga", 0.6667, 0.3333, 0.2238], ["Ga", 0.8333, 0.6667, 0.2238], ["Ga", 0.8333, 0.1667, 0.2238], ["N", 0.1667, 0.6667, 0.2376], ["N", 0.3333, 1.0, 0.2376], ["N", 0.1667, 0.1667, 0.2376], ["N", 0.3333, 0.5, 0.2376], ["N", 0.5, 0.8333, 0.2376], ["N", 0.5, 0.3333, 0.2376], ["N", 0.6667, 0.6667, 0.2376], ["N", 0.8333, 1.0, 0.2376], ["N", 0.6667, 0.1667, 0.2376], ["N", 0.8333, 0.5, 0.2376], ["N", 0.0, 0.8333, 0.2376], ["N", 1.0, 0.3333, 0.2376], ["H", 0.3333, 1.0, 0.2596], ["H", 0.1667, 0.1667, 0.2596], ["H", 0.3333, 0.5, 0.2596], ["H", 0.5, 0.8333, 0.2596], ["H", 0.6667, 0.6667, 0.2596], ["H", 0.6667, 0.1667, 0.2596], ["H", 0.8333, 0.5, 0.2596], ["H", 0.0, 0.8333, 0.2596], ["H", 1.0, 0.3333, 0.2596], ["O", 0.5988, 0.7843, 0.8661], ["Er", 0.5707, 0.1882, 0.6706], ["O", 0.5939, 0.5593, 0.7342], ["Er", 0.3845, 0.7389, 0.8794], ["O", 0.0817, 0.6997, 0.6939], ["O", 0.3006, 0.5465, 0.7766], ["O", 0.6764, 0.8274, 0.9612], ["O", 0.3666, 0.7815, 0.7], ["O", 0.1687, 0.3218, 0.6429], ["O", 0.6475, 0.4195, 0.9011], ["O", 0.3365, 0.7045, 0.6445], ["O", 0.3431, 0.3755, 0.9079], ["O", 0.2228, 0.2015, 0.7131], ["O", 0.4073, 0.907, 0.908], ["Ti", 0.4821, 0.0723, 0.8839], ["O", 0.3453, 0.1602, 0.9622], ["O", 0.7086, 0.4136, 0.7551], ["Ti", 0.1917, 0.6818, 0.7203], ["O", 0.6639, 0.8402, 0.6463], ["Er", 0.5834, 0.9514, 0.7283], ["O", 0.8249, 0.7278, 0.9071], ["O", 0.4756, 0.4537, 0.8288], ["O", 0.9728, 0.2584, 0.9073], ["O", 0.9384, 0.4671, 0.898], ["O", 0.1329, 0.5907, 0.8098], ["Ti", 0.7783, 0.8191, 0.8787], ["Er", 0.6114, 0.5231, 0.7788], ["O", 0.7044, 0.3594, 0.644], ["O", 0.8242, 0.8002, 0.7589], ["Ti", 0.3184, 0.1091, 0.7195], ["O", 0.2823, 0.9898, 0.6903], ["O", 0.4484, 0.0516, 0.7421], ["Er", 0.2768, 0.4089, 0.7385], ["O", 0.1171, 0.3025, 0.9578], ["O", 0.6788, 0.1242, 0.8286], ["O", 0.9906, 0.001, 0.6468], ["Ti", 0.0096, 0.3115, 0.6573], ["O", 0.1943, 0.004, 0.7504], ["O", 0.4967, 0.7164, 0.9168], ["Er", 0.3085, 0.9688, 0.9423], ["O", 0.4239, 0.9346, 0.8545], ["O", 0.8854, 0.6931, 0.6451], ["O", 0.6468, 0.0592, 0.691], ["O", 0.7205, 0.6596, 0.8504], ["O", 0.7983, 0.9404, 0.9106], ["O", 0.8517, 0.1674, 0.6419], ["Ti", 0.3714, 0.2716, 0.8057], ["Er", 0.9888, 0.04, 0.7493], ["Er", 0.8412, 0.2583, 0.8672], ["O", 0.6414, 0.8054, 0.707], ["O", 0.1802, 0.8407, 0.6419], ["Er", 0.8069, 0.9995, 0.6762], ["O", 0.801, 0.0678, 0.7401], ["O", 0.9925, 0.012, 0.7976], ["O", 0.8945, 0.3532, 0.7804], ["O", 0.3094, 0.6209, 0.9618], ["O", 0.227, 0.5514, 0.9063], ["O", 0.8247, 0.6824, 0.9616], ["Er", 0.0379, 0.8697, 0.6723], ["O", 0.4002, 0.3429, 0.7702], ["Ti", 0.6646, 0.4331, 0.7203], ["O", 0.1197, 0.501, 0.7262], ["Ti", 0.3735, 0.5582, 0.934], ["Ti", 0.7939, 0.4166, 0.8011], ["O", 0.4991, 0.1924, 0.8535], ["Ti", 0.3195, 0.9602, 0.7694], ["O", 0.908, 0.9338, 0.8512], ["O", 0.826, 0.5965, 0.7987], ["O", 0.4718, 0.495, 0.9591], ["O", 0.483, 0.5106, 0.6456], ["O", 0.9835, 0.486, 0.9554], ["O", 0.6583, 0.1234, 0.8951], ["Ti", 0.7569, 0.7414, 0.723], ["Er", 0.0868, 0.3756, 0.7979], ["O", 0.6279, 0.7149, 0.8015], ["Ti", 0.5424, 0.647, 0.835], ["Er", 0.6197, 0.956, 0.9315], ["Ti", 0.503, 0.0609, 0.8241], ["O", 0.0696, 0.2667, 0.7562], ["O", 0.8203, 0.4096, 0.8406], ["Er", 0.9021, 0.2949, 0.7339], ["O", 0.9751, 0.2429, 0.6925], ["O", 0.237, 0.7672, 0.7573], ["Er", 0.4903, 0.3336, 0.9358], ["O", 0.6753, 0.3746, 0.9595], ["O", 0.197, 0.1456, 0.8564], ["Ti", 0.2459, 0.1968, 0.8938], ["O", 0.3705, 0.1325, 0.9057], ["O", 0.0953, 0.0997, 0.914], ["O", 0.1371, 0.8113, 0.9616], ["O", 0.3807, 0.6618, 0.8334], ["Ti", 0.0494, 0.4425, 0.9219], ["O", 0.7961, 0.6145, 0.7031], ["O", 0.4712, 0.9879, 0.6444], ["Ti", 0.3219, 0.8477, 0.6631], ["Er", 0.335, 0.3247, 0.6703], ["Ti", 0.3009, 0.6864, 0.7972], ["Er", 0.4839, 0.6747, 0.6725], ["Ti", 0.0494, 0.112, 0.8325], ["O", 0.4928, 0.9873, 0.9622], ["Er", 0.8498, 0.7973, 0.8097], ["O", 0.6027, 0.3417, 0.8056], ["O", 0.4901, 0.2789, 0.7038], ["O", 0.3891, 0.1952, 0.6445], ["Ti", 0.9861, 0.153, 0.9382], ["O", 0.3544, 0.4917, 0.6973], ["O", 0.4186, 0.8993, 0.796], ["Er", 0.8256, 0.5319, 0.9296], ["O", 0.3566, 0.093, 0.8008], ["O", 0.0129, 0.4737, 0.6445], ["O", 0.9862, 0.2345, 0.8376], ["O", 0.9172, 0.9109, 0.7058], ["Er", 0.8777, 0.5267, 0.6696], ["O", 0.2022, 0.2585, 0.8087], ["O", 0.7687, 0.3586, 0.7019], ["Er", 0.6409, 0.4274, 0.8555], ["O", 0.821, 0.1259, 0.9576], ["O", 0.9672, 0.9834, 0.9605], ["Ti", 0.8231, 0.8279, 0.9421]]}, "definitions": "The barrier for holes is the channel's valence edge less the insulator's, and that for electrons is the insulator's conduction edge less the channel's. By our own rule, the glass's valence edge passes over one filled level for every 20 anions, which in oxides usually puts it 0.2 to 0.7 eV under the highest, and with nitrogen can put it further. Its conduction edge passes over up to as many empty levels that are spread over fewer than ten atoms.", "run_times": ["r²SCAN and HSE06 on the channel's crystal in our DFT code (4 atoms): 11 s on 16 vCPUs (Intel Xeon).", "melt, quench and vibrations of the glass with PET-MAD, 6 runs (99 atoms): 1,523 to 1,860 s each on 4 vCPUs (AMD EPYC).", "r²SCAN relaxation of the glass in our DFT code, 6 runs (99 atoms): 269 to 565 s each on 16 vCPUs (Intel Xeon).", "levels of the glass in our DFT code, once with HSE06 and twice with dielectric-dependent PBE0, 6 runs (99 atoms): 310 to 851 s each on 16 vCPUs (Intel Xeon).", "melt and quench of the insulator on the channel with PET-MAD, 10 runs (287 atoms): 720 to 1,606 s each on 16 vCPUs (AMD EPYC, Intel Xeon).", "r²SCAN relaxation of the stack in our DFT code, 10 runs (377 atoms): 509 to 1,516 s each on 16 vCPUs (AMD EPYC, Intel Xeon)."]}